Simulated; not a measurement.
{"formula": "Ba2Mg6ZnAl", "space_group": "R-3m", "property": "optical response and colour of a metal", "method": {"name": "r²SCAN", "program": "dft", "known_error": "In our tests on 21 metals, its reflectance near 633 nm missed the measured one by 4 percentage points in the median, but by 19 to 28 in copper, TiN and AuAl₂, and in an earlier test by 38 in VN."}, "notes": ["The spectrum is that of independent particles, without local fields or spin–orbit coupling. The free electrons' damping isn't calculated, but taken as 0.1 eV. The transitions between bands are smeared by 0.1 eV, and their lifetimes, which would smooth peaks and dips, are left out.", "A reflectance is a flat surface's at normal incidence, and the colour is that of its mirror reflection in daylight. They and ε are means over polarisations. The film is free-standing and has that mean ε, and the sunlight is AM1.5G. The sphere is far smaller than the wavelength, and a value for a range is a mean over photon energy.", "The lowest plasmon is taken as the first energy at which ε₁ rises through zero with an ε₂ under 2, or under 5 if that zero is sharp. The strongest peak of energy loss can lie far higher. Over 8 eV ε₁ often grazes zero, so the plasmon can be many eV wide, and another zero could have counted. Its energy hasn't been tested against measurement."], "structure": {"cell": {"a": 7.254, "c": 19.267}, "sites": [["Ba", "6c", 0, 0, 0.2084], ["Mg", "18h", 0.1393, 0.8607, 0.617], ["Zn", "3a", 0, 0, 0], ["Al", "3b", 0, 0, 0.5]], "relaxed_in": "r²SCAN", "starting_structure": "a calculated one from the Alexandria database"}, "values": {"unscreened_plasma_energy_of_free_electrons_eV": 2.44, "least_unscreened_plasma_energy_over_polarisations_eV": 1.95, "polarisation_of_plasmon_and_onset": "across c", "lowest_plasmon_eV": 9.5, "interband_onset_eV": null, "reflectance_percent": {"450 nm": 67, "550 nm": 66, "633 nm": 67, "650 nm": 66}, "permittivity_at_633_nm": {"ε1": -11, "ε2": 24}, "interband_ε2": {"0.5 eV": 34, "0.75 eV": 50, "1 eV": 48, "1.25 eV": 41, "1.5 eV": 31, "2 eV": 23, "3 eV": 7.8, "5 eV": 2.1}, "plasmonic_quality_−ε1/ε2_at_633_nm": 0.47, "colour_CIELAB": {"L*": 85, "a*": 1, "b*": 0, "C*": 1}, "sunlight_absorbed_by_an_opaque_piece_percent": 35, "daylight_through_a_10_nm_film_percent": 23, "width_of_hyperbolic_range_eV": 0.0, "absorption_of_a_small_sphere_in_water_um2_per_um3": {"400 to 700 nm": 17, "700 to 1350 nm": 4.0}, "mean_interband_ε2_from_800_to_2500_nm": 43}, "ground_state": {"method": "r²SCAN", "program": "dft", "energy_above_hull_meV_per_atom": 71, "magnetic_order": "none"}, "notes_on_the_results": {"notes": ["The free electrons' plasma energy is 2.44 eV (2.7 across c and 1.9 along c). The plasmon is given for light polarised across c, where the crystal conducts best. That polarisation's ε₁ first rises through zero at 0.42 eV, but with an ε₂ of 36 that is too damped to count as a plasmon. The lowest zero that is sharp, or has little loss, is the plasmon at 9.50 eV.", "Up to 8 eV, the mean ε₂ of the transitions between bands has a local peak of 50 at 0.8 eV. For light polarised across c, the ε₂ of the transitions between bands is already over 1 at 0.3 eV, the lowest energy that is looked at, so no onset is given. A clear window, in which it stays under 1 just above the plasmon, is looked for only where the plasmon lies under 5 eV.", "The absorption of a small sphere of it in water has no strong, clear peak between 0.5 and 5 eV, but rises to 256 μm² per μm³ by 5 eV. The sphere's plasmon needs ε₁ near −3.5 and a small ε₂.", "From 1.12 eV to 1.25 eV, ε₁ is negative for one polarisation and positive for another, and that is the widest of several such stretches. But to count as hyperbolic it has to be larger in size than ε₂ in both, and no such range is 0.05 eV wide. Within that stretch it comes nearest at 1.23 eV, where ε is −1.2 + 39i across c and 1.6 + 49i along c."]}, "run_times": {"this_property": ["r²SCAN single point with independent-particle optics (10 atoms, 6×6×6 k-mesh, 139 bands, k·p interpolation between the k-points): 2.1 min on 4 vCPUs (Intel Xeon)."]}}